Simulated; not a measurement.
{"material": "amorphous As₁₆In₈Te₇₆", "nominal_atomic_percent": {"As": 16.0, "In": 8.0, "Te": 76.0}, "how_its_cells_were_made": "A learned potential (a NEP) cooled 6 melts of about 100 atoms (starting temperature 1200 K) at 0.7 K/ps, under 0.3 GPa, and another, PET-MAD, annealed them. VASP, in r²SCAN+rVV10 without spin, then relaxed each glass's atoms and volume at 0 K. The melts were cooled under a load, which was chosen to bring six trial glasses near their measured densities. So fast a quench leaves more disorder than a real glass has, and the composition may really crystallise or unmix.", "cells": 6, "density": {"method": "The volume that VASP's r²SCAN+rVV10 gave after the learned potential's quench.", "known_error": "It was about 4% under the measured density in 32 chalcogenide glasses and films.", "g_per_cm3": 5.57}, "thermal_conductivity": {"method": "Calculated by the harmonic theory of Allen and Feldman, in r²SCAN+rVV10 without spin, by our plane-wave PAW DFT code. That relaxed each cell's atoms again at its volume, to 0.003 eV/Å, and found its force constants by perturbation theory, at 300 eV and Γ. They were interpolated to 4×4×4 wavevectors, with the long-ranged forces of the Born charges. Those forces are left out in cells 1, 2, 4 and 5, and the levels there are smeared by 0.05 eV. A mode's diffusivity sums its couplings to the others by the heat flux, and we gave that sum's delta function a Gaussian's standard deviation of 0.26 to 0.27 meV, which is four spacings of the lower half of the modes. The modes have Bose–Einstein statistics, and the structure is frozen at every temperature. Anharmonicity, the long free paths of sound waves, any electrons' heat and a film's interfaces are left out.", "known_error": "It usually reads low, and it failed its check on changes. For about 35 chalcogenide glasses and films at room temperature, it gave a median of about 0.75 of the measured value, and 0.6 to 1.15 for eight in ten. Most bulk selenides read about 0.7, as did Ge₂Sb₂Te₅, the best-measured film, while one laboratory's films and two Te-rich glasses mostly read high. It followed the changes among bulk Ge–Ga–Se glasses, but among like tellurides it did worse than assuming none. Other temperatures are unchecked, and many such glasses soften or crystallise below 600 K.", "numerical_tests": "In tests on about ten chalcogenide cells, another k-point moved the value at 300 K by up to 4%, and the recommended 500 eV by about 1% at most. Leaving out the Born charges' forces lowered it by 2 to 6%. VASP's force constants, with our own sum, gave 7% more in one cell. Twice the atoms moved GeSe₂'s by −1 ± 3%.", "cautions": ["Some of these results are doubtful; see the notes after them."], "at_300_k_w_per_m_k": 0.127, "its_standard_error_over_the_cells": 0.002, "by_cell_at_300_k_w_per_m_k": {"1": 0.13, "2": 0.13, "3": 0.119, "4": 0.122, "5": 0.134, "6": 0.129}, "thermal_diffusivity_at_300_k_mm2_per_s": 0.111, "by_temperature_w_per_m_k": {"100 K": 0.121, "150 K": 0.125, "200 K": 0.126, "250 K": 0.127, "300 K": 0.127, "400 K": 0.128, "500 K": 0.128, "600 K": 0.128}, "notes_on_the_results": {"cautions": ["In cell 6, some interpolated modes away from Γ are imaginary, and are left out.", "Cell 2: Its response to a field was very uneven, or off by over 10% by the program's estimate, so it was run again without the field."]}}, "minimum_thermal_conductivity": {"method": "Cahill and Pohl's formula, for comparison, with the speeds of sound from Voigt's averages of VASP's r²SCAN+rVV10 elastic constants. For those a learned potential proposed how the ions follow a strain.", "known_error": "It reads high. For about 35 chalcogenides, the value at 300 K was a median 1.3 times the measured one, and 1.1 to 2.1 for eight in ten. Such cells' Young's moduli average about 14% under the measured ones, so the speeds are probably a little low.", "longitudinal_and_transverse_speeds_km_per_s": [2.16, 1.16], "at_300_k_w_per_m_k": 0.23, "at_high_temperature_w_per_m_k": 0.23}, "thermodynamics": {"method": "Our harmonic sums over the same r²SCAN+rVV10 modes of our DFT code, at constant volume.", "known_error": "They weren't checked against measurements. They leave out anharmonicity, expansion, the glass transition and the configurational entropy.", "heat_capacity_j_per_g_k": {"100 K": 0.174, "150 K": 0.193, "200 K": 0.2, "250 K": 0.204, "300 K": 0.206, "400 K": 0.208, "500 K": 0.209, "600 K": 0.21}, "vibrational_entropy_at_300_k_j_per_k_and_mole_of_atoms": 49.8, "zero_point_energy_mev_per_atom": 18.1}, "vibrations": {"method": "Our sums over the same harmonic r²SCAN+rVV10 modes and Allen–Feldman diffusivities of our DFT code, with the cells pooled. A participation ratio is 1 where all atoms share a mode's energy equally.", "known_error": "They weren't checked against measurements. In four cells of various glasses, VASP's wavenumbers agreed within about 5 cm⁻¹ (root mean square). So small a cell describes the lowest band poorly, and overstates a localised mode's participation ratio.", "columns": ["per cent of the modes", "their mean diffusivity in mm²/s", "per cent of the conductivity at 300 K", "their mean participation ratio at Γ", "per cent of the infrared intensity at Γ, by the Born charges of cells 3 and 6"], "by_wavenumber_per_cm": {"0 to 20": [4.1, 0.418, 15.9, 0.43, 0.9], "20 to 40": [13.8, 0.241, 30.6, 0.48, 5.3], "40 to 60": [16.8, 0.166, 25.5, 0.47, 9.3], "60 to 80": [14.8, 0.112, 15.2, 0.41, 10.4], "80 to 100": [9.5, 0.061, 5.3, 0.26, 12.4], "100 to 120": [6.5, 0.03, 1.8, 0.15, 7.4], "120 to 140": [6.0, 0.027, 1.4, 0.14, 15.8], "140 to 160": [8.4, 0.026, 2.0, 0.16, 16.8], "160 to 180": [9.2, 0.019, 1.6, 0.13, 13.6], "180 to 200": [6.5, 0.012, 0.7, 0.08, 5.3], "200 to 220": [3.0, 0.005, 0.1, 0.04, 2.2], "220 to 240": [1.3, 0.001, 0.0, 0.03, 0.2], "240 to 260": [0.3, 0.0, 0.0, 0.02, 0.3]}}, "run_times": ["r²SCAN+rVV10 relaxation, perturbation theory and Allen–Feldman sums in our DFT code, 4 runs (100 atoms): 3,093 to 3,715 s each on 16 vCPUs (AMD EPYC).", "r²SCAN+rVV10 relaxation, perturbation theory with a field and Allen–Feldman sums in our DFT code, 3 runs (100 atoms): 3,747 to 3,916 s each on 16 vCPUs (AMD EPYC)."]}